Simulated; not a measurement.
{"formula": "YMgPt2", "space_group": "P4/mmm", "property": "relaxed structure and formation energy", "method": {"name": "r²SCAN", "program": "our DFT code", "known_error": "On alloys and other crystals with few anions or none in our tests, it missed measured formation enthalpies by 0.05 eV per atom and volumes by 1.5% on average. Its competing phases and elements may have used any of our builds. Put on one zero, their energies agreed within 0.13 meV per atom in nine of ten, but about one magnetic run in fifty ended in another state."}, "notes": ["A learned potential took the relaxation's first steps, and DFT finished it. No distortion of lower symmetry was looked for, except any that an order of spins or orbitals brings, so the crystal may be unstable against one.", "The values with spin–orbit coupling rest on a further run, with no atom moved. All the others leave it out. In our tests on six compounds, our DFT code and VASP differed by 0.01 eV per atom on average in the coupling's effect on the formation energy.", "The hull is built from a list of measured and predicted phases of these elements, in the same method. Most of those were relaxed by a learned potential and then loosely by DFT, which in a few left the potential's cell as it was.", "In our tests the cohesive energies of 22 transition metals missed by 0.4 eV per atom on average, and a compound carries its elements' errors in proportion.", "The states at the Fermi level are averaged over about 0.1 eV.", "The formation energy is relative to hcp Y (ferromagnetic in r²SCAN, unlike the real metal; the moments lower that metal by about 40 meV per Y atom), hcp Mg and fcc Pt."], "values": {"formation_energy_eV_per_atom": -1.07, "energy_above_hull_meV_per_atom": 62, "cohesive_energy_eV_per_atom": 5.37, "band_gap_eV": 0.0, "states_at_fermi_level_per_eV_per_atom": 0.32, "unenhanced_sommerfeld_coefficient_mJ_per_K2_per_mol_of_atoms": 0.76, "density_g_per_cm3": 11.3, "volume_Å3_per_atom": 18.5, "magnetic_order": "none", "formation_energy_with_spin_orbit_eV_per_atom": -1.026, "band_gap_with_spin_orbit_eV": 0.0, "states_at_fermi_level_with_spin_orbit_per_eV_per_atom": 0.38, "dimensions_of_bonding": 3, "is_polar": false, "nearest_neighbours_Å": {"Mg–Pt": 2.8, "Y–Pt": 2.98}, "neighbours": {"Y": "8 Pt at 2.98 Å, 2 Mg at 3.20 Å and 4 Y at 3.40 Å", "Mg": "8 Pt at 2.80 Å and 2 Y at 3.20 Å", "Pt": "4 Mg at 2.80 Å, 1 Pt at 2.89 Å and 4 Y at 2.98 Å"}, "shortest_distances_of_other_pairs_Å": {"Mg–Mg": 3.4}, "lowest_mixture_of_other_formulas": [{"formula": "MgPt", "space_group": "P4/mmm", "share_of_atoms": 0.5, "formation_energy_eV_per_atom": -0.912, "structure_is_by_analogy": true}, {"formula": "YPt", "space_group": "Pnma", "share_of_atoms": 0.5, "formation_energy_eV_per_atom": -1.351, "structure_is_from": "the Materials Project"}], "energy_above_that_mixture_meV_per_atom": 62}, "structure": {"cell": {"a": 3.397, "c": 6.409}, "sites": [["Y", "1a", 0, 0, 0], ["Mg", "1b", 0, 0, 0.5], ["Pt", "2h", 0.5, 0.5, 0.2742]], "relaxed_in": "r²SCAN", "before_relaxation": {"source": "a calculated one from the Alexandria database", "space_group": "P4/mmm", "cell": {"a": 3.446, "c": 6.359}, "sites": [["Y", "1a", 0, 0, 0], ["Mg", "1b", 0, 0, 0.5], ["Pt", "2h", 0.5, 0.5, 0.2728]]}}, "notes_on_the_results": {"notes": ["Another structure of this formula, one built by analogy with a form of TmMgPt₂, in space group Fm-3m, lies 11 meV per atom above the crystal.", "No lower state came from starting with parallel spins."]}, "run_times": {"relaxation_and_ground_state": ["The learned potential PET-MAD, first guess at the structure, which DFT may not use (4 atoms): 15 s on 4 vCPUs (AMD EPYC).", "Our DFT code, r²SCAN single point, 4 runs (4 atoms): from 5 s (432 k-points, light settings) to 7 s (432 k-points, spin-polarised, light settings) on 4 vCPUs (AMD EPYC), summing to 25 s.", "Our DFT code, r²SCAN relaxation (4 atoms, 486 k-points, 5 steps): 9 s on 4 vCPUs (AMD EPYC).", "Our DFT code, r²SCAN relaxation (4 atoms, 2,744 k-points, 6 steps): 12 s on 16 vCPUs (AMD EPYC).", "Our DFT code, r²SCAN single point with band energies (4 atoms, 576 k-points, bands at 269 k-points): 11 s on 4 vCPUs (AMD EPYC).", "Our DFT code, r²SCAN single point with density of states (4 atoms, 1,728 k-points): 15 s on 4 vCPUs (AMD EPYC).", "Our DFT code, r²SCAN+SOC single point with density of states (4 atoms, 1,728 k-points): 13 s on 16 vCPUs (AMD EPYC).", "Together these used 12 vCPU-minutes."]}}